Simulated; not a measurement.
{"formula": "Ru2FeSi", "space_group": "Fm-3m", "property": "core-level shift in X-ray photoemission", "of": {"line": "Ru 3d", "reference": "ruthenium, in space group 194"}, "method": {"name": "r²SCAN without spin–orbit coupling, with a core electron lifted to the Fermi level on one atom in a supercell of 32 atoms, and the valence electrons relaxed (ΔSCF). Our own script subtracts the reference crystal's result", "program": "VASP 6.6.1", "known_error": "Our only tests on magnets were ten lines of Fe, Co, Ni, NiO, Co₃Sn₂S₂, CuBi₂O₄ and VN (to which r²SCAN gives moments), of which divalent Cu's lay 1.5 eV below the measured one, and the others from 0.7 below to 0.4 above, while in ionic oxides without moments most lines were about 1 eV too high."}, "notes": ["A positive shift is a higher binding energy than the reference's. The initial-state part is from the level's depth in the ground state, and the screening part is positive where the hole is screened less well than in the reference. Satellites, vibrations and surfaces are left out.", "The level's depth is from the crystal's own cell, and the screening part from two runs of the supercell with the same settings, with the hole and without. There the hole's atom is a species of its own, and the others may have softer PAW files.", "The reference was calculated at its measured structure.", "The remaining notes are on the crystal's structure and ground state.", "r²SCAN can give a metal moments that are too large, or that the real one lacks, and can choose the wrong order."], "structure": {"cell": {"a": 5.872}, "sites": [["Ru", "8c", 0.25, 0.25, 0.25], ["Fe", "4a", 0, 0, 0], ["Si", "4b", 0.5, 0.5, 0.5]], "relaxed_in": "r²SCAN", "starting_structure": "a calculated one from the Materials Project"}, "values": {"binding_energy_from_the_fermi_level_eV": 279.47, "binding_energy_shift_eV": -0.53, "initial_state_part_eV": -0.7, "screening_part_eV": 0.18, "counted_from": "the Fermi level", "reference_counted_from": "the Fermi level"}, "ground_state": {"method": "r²SCAN", "program": "our DFT code", "energy_above_hull_meV_per_atom": 0, "magnetic_order": "ferromagnetic"}, "notes_on_the_results": {"notes": ["The spins were started in the crystal's ferromagnetic order. The reference, ruthenium, is calculated with no moments allowed, so any shift includes what the moments themselves do. The calculated moment on Ru, if it is real, would split the line into a multiplet. That is left out, since the level is averaged over both spins, so a spectrum's tallest peak may lie elsewhere."]}, "run_times": {"this_property": ["VASP, r²SCAN ground state with its core levels, 2 runs: 35 s (2 atoms, 9,216 k-points) and 83 s (4 atoms, 16×16×16 k-mesh, spin-polarised) on 16 vCPUs.", "VASP, r²SCAN ΔSCF core-level binding energy from a ground state and a core-hole run, 2 runs (4×4×4 k-mesh): 5.9 min (32 atoms, spin-polarised) and 7.2 min (36 atoms) on 16 vCPUs.", "Together these used 4.0 vCPU-hours.", "Its runs, timed or not, include those on its reference."]}}